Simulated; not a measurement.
{"formula": "Fe2(HPO3)F2", "space_group": "Pnma", "property": "magnetic ground state among collinear orders", "method": {"name": "r²SCAN+U (U = 2.5 eV on Fe)", "program": "dft", "known_error": "On oxides and halides with a U in our tests, it told rightly whether a magnet has a net moment or is an antiferromagnet in 158 of 184, missed measured ordered moments by 0.3 μB on average, and gave an order to 10 of 11 that really have none. Its competing phases and elements may have used one too. Put on one zero, their energies agreed within 0.13 meV per atom in nine of ten, but about one magnetic run in fifty ended in another state."}, "notes": ["The moments are spins alone, and a site's is that within a sphere whose radius is about 0.4 of its atom's shortest bond.", "A label such as O1 counts that element's sites, in the structure's order.", "In our tests on oxides, the gap in r²SCAN with a U missed measured ones by 0.5 eV on average, and was about as often too wide as too narrow."], "caution": "Some of these results are doubtful; see the notes after them.", "structure": {"cell": {"a": 7.347, "b": 10.058, "c": 5.496}, "sites": [["Fe", "8d", 0.0979, 0.0617, 0.2476], ["H", "4c", 0.2579, 0.25, 0.8149], ["P", "4c", 0.3366, 0.25, 0.5847], ["O", "4c", 0.1821, 0.25, 0.3935], ["O", "8d", 0.0469, 0.6243, 0.0641], ["F", "8d", 0.1524, 0.5465, 0.5817]], "relaxed_in": "r²SCAN+U (U = 2.5 eV on Fe)", "starting_structure": "a calculated one from the Materials Project"}, "values": {"magnetic_order": "antiferromagnetic", "kind_of_order_is_decided_in_this_method": true, "net_moment_μB_per_formula_unit": 0.0, "site_moments_μB": {"Fe": [3.48, -3.48], "O1": [0.03, -0.03], "O2": [0.04, -0.04]}, "list_of_orders": [{"order": "the ground state's order (spins opposed in none of the Fe–Fe pairs at 3.32 Å, all at 3.67 Å, all at 3.75 Å and none at 3.79 Å)", "energy_meV_per_magnetic_atom": -11.6}, {"order": "spins opposed in none of the Fe–Fe pairs at 3.32 Å, all at 3.67 Å, all at 3.75 Å and all at 3.79 Å", "energy_meV_per_magnetic_atom": -11.4}, {"order": "spins opposed in half of the Fe–Fe pairs at 3.32 Å, all at 3.67 Å, half at 3.75 Å and half at 3.79 Å", "energy_meV_per_magnetic_atom": -9.5}, {"order": "spins opposed in 1/4 of the Fe–Fe pairs at 3.32 Å, 3/4 at 3.67 Å, 3/4 at 3.75 Å and 1/4 at 3.79 Å", "energy_meV_per_magnetic_atom": -8.9}, {"order": "spins opposed in all of the Fe–Fe pairs at 3.32 Å, all at 3.67 Å, none at 3.75 Å and all at 3.79 Å", "energy_meV_per_magnetic_atom": -7.7}, {"order": "parallel spins", "energy_meV_per_magnetic_atom": 0}]}, "ground_state": {"method": "r²SCAN+U", "program": "dft", "energy_above_hull_meV_per_atom": 0}, "notes_on_the_results": {"notes": ["By their coarse meshes of k-points, the list's energies can be several meV off.", "Spins are parallel out to 3.36 Å, and opposed in all of the Fe–Fe pairs at 3.67 Å and in all at 3.75 Å. The spins form (100) layers 1.4 to 2.2 Å apart, two up and two down.", "This is the lowest state found from 36 collinear starts. The list's distances and energies, per Fe, are from rougher runs with fewer k-points, on the structure relaxed from parallel spins. With the full k-points, and relaxed only where that promised a gain, this state lies 11.6 meV per Fe below parallel spins. Relaxing this order promised next to no gain, so its structure is the one to which the parallel start relaxed. The list leaves out further states, from −8.8 up.", "The electrons with a U may settle in several states, and this is the lowest that a search found in this cell."]}}